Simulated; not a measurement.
{"formula": "Tl3Sc3NpSe8", "space_group": "R-3m", "property": "Mössbauer parameters", "of": {"nucleus": "237Np"}, "method": {"name": "r²SCAN+rVV10", "program": "dft", "known_error": "In our tests its isomer shifts missed 6 measured ones by 6 mm/s on average, of a range of 92."}, "notes": ["The parameters are for atoms at rest. They are calculated with harder PAW data than usual. Velocities are for the γ ray of 59.54 keV. The coupling is eQVzz, for the ground level's tabulated quadrupole moment Q of +3886 mb (Stone, IAEA, INDC(NDS)-0833, 2021).", "The isomer shift is against NpAl₂, from the density at the nucleus by a straight line that is fitted to the measured shifts of 6 sites. So few sites, of which only one is in a metal, make the known error itself unsure. The one of Np(VI) was missed by 16 mm/s when it was left out of the fit. We haven't compared this nucleus's calculated couplings with measured ones.", "Spin–orbit coupling is left out, which can move the gradients at and beside Tl and Np. In our tests it moved some heavy elements' by next to nothing, and Bi's in Bi₂Se₃ by over half.", "The gradients are those of the magnetic state, whose order, uneven filling of the orbitals or slight distortion can give a site a gradient or an asymmetry that the structure's symmetry forbids.", "The remaining notes are on the crystal's structure and ground state.", "A partly filled 5f shell has several states in r²SCAN, and a calculation can end in one that is up to 0.1 eV per atom above the lowest, with another gap and another ranking of the magnetic orders.", "The ground state's moments on neptunium are the spins alone, without the orbital moments that spin–orbit coupling brings. The real moments on neptunium, and their order, may be quite different, or they may vanish.", "r²SCAN puts the filled 5f levels of neptunium too high and the empty ones too low, so the real gap may be much wider than r²SCAN's. The ground state leaves out spin–orbit coupling, which may narrow or close its gap.", "r²SCAN+rVV10 can choose the wrong magnetic order, or give one to a crystal that really has none."], "caution": "The crystal's structure or ground state is in some doubt; see the notes after the results.", "values": {"sites": {"Np": {"isomer_shift_mm_per_s": -2, "quadrupole_coupling_mm_per_s": null}}}, "structure": {"cell": {"a": 7.906, "c": 23.029}, "sites": [["Tl", "9d", 0.5, 0, 0.5], ["Sc", "9e", 0.5, 0, 0], ["Np", "3a", 0, 0, 0], ["Se", "6c", 0, 0, 0.2684], ["Se", "18h", 0.1611, 0.8389, 0.5998]], "relaxed_in": "r²SCAN+rVV10", "starting_structure": "a calculated one from the Alexandria database"}, "ground_state": {"method": "r²SCAN+rVV10", "program": "dft", "energy_above_hull_meV_per_atom": 18, "magnetic_order": "antiferromagnetic", "kind_of_order_is_decided_in_this_method": false}, "notes_on_the_results": {"notes": ["At Np the calculation gives a quadrupole coupling eQVzz of −29.97 mm/s, from Vzz = −15.3 at 41° to its shortest bond (to Se) and η = 0.92, with Vzz in 10²¹ V/m².", "No quadrupole coupling is given as a value, since the f shell may be partly filled, and this calculation can't be relied on for which of its orbitals are filled.", "No hyperfine field is given, since at Np it usually comes mostly from the 5f electrons' orbital moment, which needs spin–orbit coupling.", "The remaining notes are on the crystal's structure and ground state.", "The magnetic order is undecided, since the states that were compared may fill their orbitals differently."]}, "run_times": {"this_property": ["r²SCAN+rVV10 single point with electric field gradients (30 atoms, 60 k-points, spin-polarised, 800 eV cutoff): 24 min on 32 vCPUs (Intel Xeon)."]}}